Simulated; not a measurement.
{"film": "amorphous AlN", "guest": "Pt", "method": "Plane-wave PAW DFT in our DFT code, at Γ, in fixed periodic cells with one added atom of the guest. Many starts were proposed by a learned potential, and r²SCAN found every structure here, with a cutoff of 330 eV, coarse grids and a held total spin. Energies are single points at those structures, with a free spin and the program's search for lower electronic states, in r²SCAN, r²SCAN+rVV10 and PBEsol at 570 eV, and in HSE06 and DD-PBE0 at 510 eV. (The cutoffs are smooth, and the program's warnings quote their upper ends, 10% higher.) Another method may prefer another site, spin or path than r²SCAN's. DD-PBE0 is PBE0 with 1/ε∞ of exact exchange, here 0.23. A full shell with a wide gap was tested for a magnetic state only in r²SCAN. There is no spin–orbit coupling, and no thermal or zero-point term. A cell's highest filled and lowest empty Kohn–Sham levels are given where they lie at the guest, shifted for its images, which can put them outside the gap.", "cells": "The film is modelled by 6 periodic cells, with no surface, which were chosen from 12 for a low energy and a wide gap. First the learned potential PET-MAD-S 1.6 quenched them from the melt at a median rate of about 100 K/ps, with springs to keep hot anions from pairing. r²SCAN, in an earlier build of our DFT code, then aged each by keeping whichever of over 100 local disturbances lowered it, and r²SCAN+rVV10 relaxed it to zero stress. This record uses 3 of them.", "check_against_measurements": "We found no measured energy of solution or charge level to check these against. Ten ions' bonds in silica, two silicate glasses and As₂Se₃ were a mean of 3.7% from those in X-ray absorption, and mostly too long, which missed our mark of 3%. The measured ions have compensating charges nearby, which these lack, and six are in a glass of another composition.", "known_errors": "Cells scatter by a median 0.14 eV, and in 10 trials another seed's first search moved the stablest energy by a mean of 0.15 eV (each about 6% of a typical one), and at worst by 0.65 eV. In cells four times as large, 9 energies at charge +1 moved by a mean of 0.02 eV (about 1%), 16 at +2 by 0.10 eV (2%), and 10 at higher charges by 0.25 eV (5%), and at worst by 0.53 eV. About a tenth of charged sites have a potential that is centred away from the guest, and can be further off. VASP's r²SCAN, at the same structures, differed from 21 energies of solution by a mean of 0.04 eV (1.5%). A search twice as hard found a site over 0.1 eV lower for 16 of 81 charges, and ended that much higher for 3. Real films have rarer and deeper sites, and other defects, than a few small cells do, and their density may differ.", "film_alone": {"atoms_in_a_cell": {"Al": 54, "N": 54}, "density_g_per_cm3": 3.11, "r²SCAN_permittivity_at_Γ_as_a_median_of_three_cells": {"static": 9.71, "optical": 4.26}, "gap_at_Γ_eV": {"r²SCAN": 2.81, "r²SCAN+rVV10": 2.77, "PBEsol": 2.27, "HSE06": 3.54, "DD-PBE0": 4.12}}, "definitions": "An energy of solution is that of moving one atom from its own crystal (fcc Pt, relaxed in each semilocal method on a dense mesh), or from the vacuum, to the lowest site found in a cell. Any electrons go to or from the middle of that method's gap. A real contact sets another Fermi level, and each eV higher adds the charge × 1 eV, so a negative energy needn't mean that the metal dissolves. A charge is the whole cell's, and needn't be the guest's oxidation state. Its images are corrected by Kumagai and Oba's scheme. Charges from −1 to +4 were tried. A learned potential relaxed over 100 starts in a cell, in its voids and its bonds, and at each charge r²SCAN relaxed the lowest few and some others. The guest replaces no atom, so a slow reaction with the film could end lower. A charge has values only if r²SCAN leaves no loose electron, hole or spin in the film in at least half of the cells, though the film's own bonds may take up or give a pair of electrons. A level under 0 or over the gap lies in a band. Two of the film's atoms count as bonded up to 0.33 Å over their covalent radii's sum, unless both are Si, Ge, B or P and they share two or more N, O or C neighbours. A bond is listed as broken or made only if their distance also changes by over 0.5 Å, and a metal's contacts with metals, Si or Ge aren't listed.", "stablest_charge_at_mid-gap": {"r²SCAN": "0", "r²SCAN+rVV10": "0", "PBEsol": "0", "HSE06": "0", "DD-PBE0": "0"}, "its_mean_energy_of_solution_eV": {"from_its_crystal": {"r²SCAN": 1.03, "r²SCAN+rVV10": 1.0, "PBEsol": 0.94}, "from_the_free_atom": {"r²SCAN": -4.64, "r²SCAN+rVV10": -5.11, "PBEsol": -5.48, "HSE06": -4.05, "DD-PBE0": -4.05}}, "references'_moments_μB": {"the_free_atom": 2.0}, "mean_charge_levels_over_the_valence_edge_eV": {"r²SCAN": {"+2/+1": 0.05, "+1/0": 0.35, "0/−1": 2.51}, "r²SCAN+rVV10": {"+2/+1": 0.06, "+1/0": 0.34, "0/−1": 2.48}, "PBEsol": {"+2/+1": 0.09, "+1/0": 0.16, "0/−1": 2.29}, "HSE06": {"+2/+1": 0.68, "+1/0": 0.89, "0/−1": 3.21}, "DD-PBE0": {"+2/+1": 0.97, "+1/0": 1.17, "0/−1": 3.48}}, "methods_agree_on": {"the_stablest_charge": true, "the_sign_from_its_crystal": true, "the_sign_from_the_free_atom": true}, "by_charge": {"−1": {"mean_from_its_crystal_eV": {"r²SCAN": 2.13, "r²SCAN+rVV10": 2.09, "PBEsol": 2.1}, "mean_from_the_free_atom_eV": {"r²SCAN": -3.54, "r²SCAN+rVV10": -4.02, "PBEsol": -4.32, "HSE06": -2.62, "DD-PBE0": -2.64}, "r²SCAN_lowest_sites": {"cell 1": {"from_its_crystal_eV": 2.16, "charge_correction_in_that_eV": 0.25, "film's_bonds_changed": {"broken": {"Al–N": 4}, "made": {"Al–N": 3}}, "neighbours_Å": "N 2.16, N 2.25, Al 2.36, Al 2.46", "guest's_Bader_charge_e": -1.21, "cell's_moment_μB": 1.0, "guest's_Hirshfeld_moment_μB": 0.44, "highest_filled_level": {"over_the_film's_valence_edge_eV": 1.88, "share_on_the_guest": 0.35}, "lowest_empty_level": {"over_the_film's_valence_edge_eV": 2.84, "share_on_the_guest": 0.39}, "atoms_within_3.6_Å_of_the_guest_xyz": "N 1.89 -0.91 0.53; N -1.68 -0.26 1.47; Al 0.06 2.22 -0.79; Al 0.66 -0.63 -2.28; Al 1.52 -0.42 2.20; Al -2.42 -1.35 0.20; Al -2.09 0.94 -2.22; N -1.34 -2.91 0.10; N -2.82 -0.58 -1.47; N -1.71 2.47 -1.25; N 0.36 -1.81 2.71; Al 2.23 -2.43 -0.46; N 1.14 -2.49 -2.01; N -0.71 0.27 -3.36; Al 0.08 -3.15 1.41; N 0.67 3.35 0.56; Al -1.24 -1.01 3.12; Al 3.51 -0.18 0.18; Al 2.36 2.51 0.93; Al -2.38 1.12 2.42; N 2.26 1.31 2.45"}, "cell 2": {"from_its_crystal_eV": 2.38, "charge_correction_in_that_eV": 0.28, "film's_bonds_changed": {"broken": {"Al–N": 7}, "made": {"Al–N": 6}}, "neighbours_Å": "N 2.31, Al 2.39, Al 2.53, Al 2.56, Al 2.60", "guest's_Bader_charge_e": -1.26, "cell's_moment_μB": 1.0, "guest's_Hirshfeld_moment_μB": 0.39, "highest_filled_level": {"over_the_film's_valence_edge_eV": 1.05, "share_on_the_guest": 0.32}, "lowest_empty_level": {"over_the_film's_valence_edge_eV": 2.05, "share_on_the_guest": 0.37}, "atoms_within_3.6_Å_of_the_guest_xyz": "N -0.20 1.46 1.77; Al 2.03 0.40 1.19; Al -0.31 -2.39 -0.78; Al -1.41 2.08 0.47; Al 0.42 1.60 -2.01; Al -1.54 0.25 2.30; N -2.67 0.45 0.72; N -0.57 0.20 -2.84; N 1.04 -2.80 0.58; N -0.66 2.81 -1.15; N 3.06 -0.67 0.02; Al 0.82 -2.02 2.32; N -0.95 -1.47 2.74; N -2.07 -2.55 0.10; N 2.26 1.30 -2.05; Al 2.72 -0.58 -1.81; Al -3.14 -1.05 -0.33; N 1.55 -1.97 -2.22; Al -2.29 0.94 -2.45; N 2.12 -0.64 2.80"}, "cell 3": {"from_its_crystal_eV": 1.84, "charge_correction_in_that_eV": 0.2, "film's_bonds_changed": {"broken": {"Al–N": 1}}, "neighbours_Å": "N 2.08, N 2.09, Al 2.41, Al 3.04, Al 3.06", "guest's_Bader_charge_e": -0.64, "cell's_moment_μB": 1.0, "guest's_Hirshfeld_moment_μB": 0.03, "atoms_within_3.6_Å_of_the_guest_xyz": "N 2.01 0.45 -0.28; N -2.00 -0.61 -0.04; Al -0.30 -0.22 -2.38; Al -1.48 -1.74 1.29; Al 2.35 -1.22 -0.92; Al 1.64 1.76 -1.56; N -0.86 -0.72 2.69; Al -0.30 2.92 0.78; Al 0.76 -1.60 2.49; Al -2.89 1.01 0.15; N 1.09 -1.45 -2.52; N -1.86 2.52 -0.29; N 0.16 1.53 -2.78; N 0.07 -2.97 1.48; Al -2.60 -1.59 -1.42; N 2.25 -0.40 2.54; Al 3.18 0.74 1.11; N 1.19 3.23 -0.43; Al -1.48 0.97 3.03; Al -1.21 2.65 -2.06; N -0.20 2.43 2.62; Al 1.40 1.47 2.97"}}}, "0": {"mean_from_its_crystal_eV": {"r²SCAN": 1.03, "r²SCAN+rVV10": 1.0, "PBEsol": 0.94}, "mean_from_the_free_atom_eV": {"r²SCAN": -4.64, "r²SCAN+rVV10": -5.11, "PBEsol": -5.48, "HSE06": -4.05, "DD-PBE0": -4.05}, "r²SCAN_lowest_sites": {"cell 1": {"from_its_crystal_eV": 1.4, "film's_bonds_changed": {"broken": {"Al–N": 2}, "made": {"Al–N": 1}}, "neighbours_Å": "N 2.06, N 2.10, Al 2.25, N 2.48, Al 2.60", "guest's_Bader_charge_e": -0.79, "cell's_moment_μB": 0, "atoms_within_3.6_Å_of_the_guest_xyz": "N 1.02 1.77 0.25; N -1.22 -1.67 0.31; Al -1.62 0.11 -1.56; N 1.34 -0.72 1.95; Al 1.77 0.02 -1.90; Al 2.29 0.63 1.13; Al 0.00 -2.11 1.61; Al -2.77 -0.79 0.86; N 3.00 0.15 -0.54; Al 0.24 2.69 1.60; Al 0.85 2.77 -1.31; N -0.45 1.55 2.89; Al 0.21 -0.12 3.33; N -3.27 -0.05 -0.84; N -1.12 0.62 -3.14; Al -1.49 -3.02 -0.90"}, "cell 2": {"from_its_crystal_eV": 0.87, "film's_bonds_changed": {"broken": {"Al–N": 4}, "made": {"Al–N": 2}}, "neighbours_Å": "N 2.08, N 2.08, Al 2.40, Al 2.41, Al 2.46, N 2.52", "guest's_Bader_charge_e": -0.87, "cell's_moment_μB": 0, "highest_filled_level": {"over_the_film's_valence_edge_eV": 0.16, "share_on_the_guest": 0.13}, "atoms_within_3.6_Å_of_the_guest_xyz": "N 0.01 0.87 -1.88; N -0.71 -0.78 1.79; Al 2.30 0.70 -0.07; Al 1.37 -1.86 -0.68; Al -1.83 1.00 -1.30; N -0.53 2.24 1.04; Al -0.73 1.03 2.42; N 2.63 -1.03 0.42; Al -2.43 -1.26 1.00; N -2.98 0.33 0.15; Al 0.25 -0.63 -2.94; Al 1.00 3.11 0.61; Al 1.27 2.20 -2.32; N 1.97 -1.45 -2.44; Al -0.05 -2.27 2.62; N 2.61 2.06 1.15"}, "cell 3": {"from_its_crystal_eV": 0.82, "film's_bonds_changed": {"broken": {"Al–N": 1}}, "neighbours_Å": "N 2.10, N 2.13, Al 2.43, Al 2.98, Al 3.10", "guest's_Bader_charge_e": -0.62, "cell's_moment_μB": 0, "atoms_within_3.6_Å_of_the_guest_xyz": "N -2.00 -0.65 -0.08; N 2.06 0.44 -0.30; Al -0.38 -0.28 -2.38; Al -1.56 -1.79 1.28; Al 2.29 -1.27 -0.91; Al 1.55 1.72 -1.57; N -0.93 -0.78 2.68; Al -0.40 2.86 0.77; N 1.02 -1.51 -2.50; Al 0.67 -1.68 2.51; Al -2.97 0.95 0.14; N -1.96 2.45 -0.31; N 0.09 1.47 -2.79; Al 3.02 0.59 1.25; N -0.02 -3.02 1.46; N 1.09 3.17 -0.43; N 2.17 -0.51 2.57; Al -2.66 -1.66 -1.42; Al -1.57 0.90 3.02; N -0.31 2.37 2.62; Al -1.29 2.59 -2.07; Al 1.27 1.44 3.01"}}}, "+1": {"mean_from_its_crystal_eV": {"r²SCAN": 2.09, "r²SCAN+rVV10": 2.04, "PBEsol": 1.91}, "mean_from_the_free_atom_eV": {"r²SCAN": -3.58, "r²SCAN+rVV10": -4.06, "PBEsol": -4.51, "HSE06": -3.17, "DD-PBE0": -3.17}, "r²SCAN_lowest_sites": {"cell 1": {"from_its_crystal_eV": 2.3, "charge_correction_in_that_eV": 0.07, "film's_bonds_changed": {"broken": {"Al–N": 4}, "made": {"Al–N": 5}}, "neighbours_Å": "N 1.97, N 2.03, Al 2.50", "guest's_Bader_charge_e": -0.28, "cell's_moment_μB": 1.0, "guest's_Hirshfeld_moment_μB": 0.47, "highest_filled_level": {"over_the_film's_valence_edge_eV": -0.09, "share_on_the_guest": 0.32}, "lowest_empty_level": {"over_the_film's_valence_edge_eV": 0.86, "share_on_the_guest": 0.44}, "atoms_within_3.6_Å_of_the_guest_xyz": "N 1.81 -0.77 0.09; N -1.69 -0.25 1.09; Al 0.09 2.27 -1.05; Al 1.65 -0.40 1.93; Al -2.44 -1.42 -0.16; N 0.42 -1.78 2.38; Al -1.21 -1.00 2.80; N -1.32 -2.93 -0.21; N -1.67 2.39 -1.52; Al 0.10 -3.16 1.11; Al 2.20 -2.40 -0.81; N -2.78 -0.59 -1.80; Al -2.36 1.15 2.12; Al 0.67 -0.96 -3.20; N 2.34 1.34 2.15; N 0.72 3.36 0.27; Al -2.10 0.93 -2.57; Al 3.54 -0.14 -0.16; Al 2.42 2.54 0.63"}, "cell 2": {"from_its_crystal_eV": 2.05, "charge_correction_in_that_eV": 0.08, "film's_bonds_changed": {"broken": {"Al–N": 3}, "made": {"Al–N": 2}}, "neighbours_Å": "N 2.06, N 2.08, N 2.35, Al 2.38, Al 2.47", "guest's_Bader_charge_e": -0.39, "cell's_moment_μB": 1.0, "guest's_Hirshfeld_moment_μB": 0.38, "highest_filled_level": {"over_the_film's_valence_edge_eV": -0.06, "share_on_the_guest": 0.29}, "lowest_empty_level": {"over_the_film's_valence_edge_eV": 1.0, "share_on_the_guest": 0.36}, "atoms_within_3.6_Å_of_the_guest_xyz": "N 0.00 0.68 -1.95; N -0.73 -0.92 1.71; N -0.53 2.08 0.97; Al 2.30 0.57 -0.19; Al -1.84 0.85 -1.41; Al -0.76 0.87 2.38; N 2.60 -1.15 0.31; Al -2.44 -1.38 0.90; N -2.99 0.20 0.05; Al 0.26 -0.82 -3.01; Al 1.85 -2.41 -0.83; Al 1.01 2.94 0.50; Al 1.23 2.02 -2.45; N 2.62 1.93 1.04; Al -0.06 -2.42 2.51"}, "cell 3": {"from_its_crystal_eV": 1.92, "charge_correction_in_that_eV": 0.17, "film's_bonds_changed": {"broken": {"Al–N": 3}, "made": {"Al–N": 2}}, "neighbours_Å": "N 2.02, N 2.10, N 2.35, Al 2.38, Al 2.54, Al 3.01", "guest's_Bader_charge_e": -0.42, "cell's_moment_μB": 1.0, "guest's_Hirshfeld_moment_μB": 0.39, "lowest_empty_level": {"over_the_film's_valence_edge_eV": 0.79, "share_on_the_guest": 0.37}, "atoms_within_3.6_Å_of_the_guest_xyz": "N -0.82 1.80 0.43; N 1.36 -1.50 -0.55; N 0.19 1.15 -2.04; Al -1.46 -1.49 -1.15; Al 1.28 -0.39 -2.15; Al 0.24 2.66 -0.97; Al 0.35 -2.93 0.09; Al -1.97 -1.50 1.72; Al 0.16 2.41 1.86; Al -2.54 1.53 1.15; Al 2.90 -1.27 0.60; N -0.43 -2.68 1.74; Al -1.52 1.07 -2.70; N -2.87 -1.67 0.09; N -2.34 -0.52 -2.36; N 1.90 1.87 2.20; N -2.48 0.14 2.52; Al 1.73 0.29 3.13"}}}, "+2": {"mean_from_its_crystal_eV": {"r²SCAN": 3.45, "r²SCAN+rVV10": 3.37, "PBEsol": 2.94}, "mean_from_the_free_atom_eV": {"r²SCAN": -2.22, "r²SCAN+rVV10": -2.74, "PBEsol": -3.47, "HSE06": -2.08, "DD-PBE0": -2.08}, "r²SCAN_lowest_sites": {"cell 1": {"from_its_crystal_eV": 3.59, "charge_correction_in_that_eV": 0.59, "film's_bonds_changed": {"broken": {"Al–N": 2}, "made": {"Al–N": 1}}, "neighbours_Å": "N 2.05, N 2.06, N 2.11, N 2.27, Al 2.45, Al 2.49, Al 2.54", "guest's_Bader_charge_e": 0.09, "cell's_moment_μB": 0, "atoms_within_3.6_Å_of_the_guest_xyz": "N 0.97 -1.79 -0.21; N -1.74 -1.10 -0.13; N 1.84 0.99 -0.26; N -1.04 2.00 0.35; Al 0.70 2.04 1.16; Al -1.01 -1.22 -1.92; Al -2.46 0.65 0.01; Al 1.95 -0.82 -1.46; Al -0.97 -2.22 1.31; N 0.34 0.98 2.65; N 0.83 -0.82 -2.97; N 0.53 -2.06 2.54; Al 1.97 -2.34 1.32; Al 1.42 -0.45 3.03; Al 1.99 2.15 -1.70; Al -0.96 3.07 -1.11; Al 3.26 0.71 0.94; Al 0.32 -3.38 -0.87; N 2.89 -0.85 1.85"}, "cell 2": {"from_its_crystal_eV": 3.29, "charge_correction_in_that_eV": 0.54, "film's_bonds_changed": {"broken": {"Al–N": 3}, "made": {"Al–N": 2}}, "neighbours_Å": "N 2.05, N 2.08, N 2.13, Al 2.38, Al 2.55", "guest's_Bader_charge_e": -0.01, "cell's_moment_μB": 0, "lowest_empty_level": {"over_the_film's_valence_edge_eV": 0.36, "share_on_the_guest": 0.38}, "atoms_within_3.6_Å_of_the_guest_xyz": "N -0.05 0.52 -1.99; N -0.77 -1.03 1.63; N -0.57 1.86 0.87; Al 2.32 0.47 -0.30; Al -1.91 0.70 -1.53; Al -0.84 0.73 2.36; N 2.41 -1.30 0.19; Al 0.98 2.79 0.40; Al -2.49 -1.52 0.79; N -3.03 0.07 -0.06; Al 0.21 -0.97 -3.11; N 2.59 1.80 0.94; Al 1.17 1.87 -2.56; Al 1.86 -2.65 -0.99; Al -0.11 -2.55 2.42; N 2.80 1.04 -2.01"}, "cell 3": {"from_its_crystal_eV": 3.47, "charge_correction_in_that_eV": 0.71, "film's_bonds_changed": {"broken": {"Al–N": 3}, "made": {"Al–N": 2}}, "neighbours_Å": "N 2.00, N 2.06, N 2.09, Al 2.42, Al 2.56, Al 3.11", "guest's_Bader_charge_e": -0.02, "cell's_moment_μB": 0, "lowest_empty_level": {"over_the_film's_valence_edge_eV": 0.02, "share_on_the_guest": 0.39}, "atoms_within_3.6_Å_of_the_guest_xyz": "N -0.81 1.77 0.49; N 0.14 1.01 -1.79; N 1.34 -1.52 -0.53; Al -1.49 -1.53 -1.12; Al 1.31 -0.48 -2.14; Al 0.24 2.68 -0.89; Al 0.33 -2.96 0.08; Al 0.17 2.40 1.91; Al -2.05 -1.53 1.77; N -0.44 -2.60 1.72; Al -2.56 1.53 1.20; Al -1.54 1.05 -2.64; Al 2.91 -1.28 0.62; N -2.88 -1.68 0.12; N -2.35 -0.54 -2.32; N 1.90 1.87 2.23; N -2.47 0.13 2.55"}}}}, "charges_with_no_value": {"+3": "In r²SCAN a hole lies in the film, or in a new bond between its anions, in most or all of the cells.", "+4": "In r²SCAN a hole lies in the film, or in a new bond between its anions, in most or all of the cells."}, "doubts": ["Some of these results are doubtful; see the notes after them."], "notes_on_the_results": {"doubts": ["At charge −1 in cell 2, the film ends 0.13 eV lower in r²SCAN once the guest is taken out again, and that gain isn't counted.", "At charge −1 in cell 3, in r²SCAN, r²SCAN+rVV10, PBEsol and HSE06, an electron lies in the film, away from the guest.", "At charge −1 in cell 3, in DD-PBE0, much of the spin lies in the film, away from the guest."]}, "run_times": ["the guest's starting places, by geometry alone, 3 runs: 5 to 6 s each on 4 vCPUs (AMD EPYC 9755).", "relaxations with a learned potential, and not DFT, 36 runs (109 atoms): 6 to 16 s each on one shared H100.", "relaxations at each charge, in r²SCAN at the searches' cutoff, in our DFT code, 3 runs (109 atoms): 94 to 117 s each on one H100.", "single points in r²SCAN, then r²SCAN+rVV10, then PBEsol, with the search for lower states, in our DFT code, 15 runs (108 to 109 atoms): 38 to 223 s each on 8 vCPUs (AMD EPYC, AMD EPYC 9755).", "single points in HSE06, then DD-PBE0, with the search for lower states, in our DFT code, 3 runs (108 atoms): 12 to 17 s each on one H200.", "single points in HSE06, then DD-PBE0, with the search for lower states, in our DFT code, 12 runs (109 atoms): 20 to 33 s each on one H100.", "relaxations of the film with the guest taken out, in r²SCAN at the searches' cutoff, in our DFT code, 3 runs (108 atoms): 189 to 388 s each on 4 vCPUs (AMD EPYC 9755).", "single points in r²SCAN, with the search for lower states, in our DFT code, 3 runs (108 atoms): 57 to 128 s each on 8 vCPUs (AMD EPYC 9755).", "relaxations at each charge, in r²SCAN at the searches' cutoff, in our DFT code (109 atoms): 297 s on 4 vCPUs (AMD EPYC 9755).", "the free atom in r²SCAN, in our DFT code (1 atoms): 597 s on 8 vCPUs (Intel Xeon).", "the free atom in r²SCAN+rVV10, in our DFT code (1 atoms): 1,055 s on 8 vCPUs (Intel Xeon).", "the free atom in PBEsol, in our DFT code (1 atoms): 42 s on 8 vCPUs (AMD EPYC).", "the free atom in HSE06, in our DFT code (1 atoms): 280 s on 8 vCPUs (Intel Xeon).", "the free atom in DD-PBE0, in our DFT code (1 atoms): 95 s on 8 vCPUs (AMD EPYC 9755).", "the guest's own crystal, relaxed in r²SCAN, in our DFT code (1 atoms): 18 s on 8 vCPUs (Intel Xeon).", "the guest's own crystal, relaxed in r²SCAN+rVV10, in our DFT code (1 atoms): 19 s on 8 vCPUs (Intel Xeon).", "the guest's own crystal, relaxed in PBEsol, in our DFT code (1 atoms): 13 s on 8 vCPUs (Intel Xeon)."]}